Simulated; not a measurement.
{"formula": "Pd6AuBi", "space_group": "Fm-3m", "property": "Bader charges", "method": {"name": "r²SCAN, with Bader's analysis of the density", "program": "our DFT code", "known_error": "In our tests on over 100 crystals, our DFT code's and VASP's mean charges of an element differed by 0.01 e in the median, and by about 0.3 e at most, in perchlorates, where our DFT code's match a calculation with all the electrons."}, "notes": ["A Bader charge is not an oxidation state: in a salt it's usually smaller, and in an alloy it also counts how the atoms share the space.", "Our own script averages the atoms' charges, and gives any maximum of the density on a bond between two like atoms of a non-metal or metalloid to those atoms.", "Electrons between the atoms, as in an electride, count as an atom's unless the density has a maximum there.", "The values leave out spin–orbit coupling."], "structure": {"cell": {"a": 8.048}, "sites": [["Pd", "24d", 0, 0.25, 0.25], ["Au", "4a", 0, 0, 0], ["Bi", "4b", 0.5, 0.5, 0.5]], "relaxed_in": "r²SCAN", "starting_structure": "a calculated one, made by putting other elements into a structure from the Materials Project or the Crystallography Open Database and relaxing it with the learned potential PET-OMat"}, "values": {"mean_charges_e": {"Pd": -0.1, "Au": -0.17, "Bi": 0.76}, "mean_basin_volumes_Å3": {"Pd": 15.8, "Au": 17.9, "Bi": 17.8}}, "ground_state": {"method": "r²SCAN", "program": "our DFT code", "energy_above_hull_meV_per_atom": 0, "magnetic_order": "none"}, "notes_on_the_results": {"notes": ["The remaining notes are on the crystal's structure and ground state.", "An estimate puts this formula's other structure higher. It rests on a stored DFT result in our DFT code's r²SCAN+rVV10, shifted by a fit to the scale of our DFT code's r²SCAN. Only the shift depends on a structure that a learned potential relaxed."]}, "run_times": {"this_property": ["Our DFT code, r²SCAN single point with Bader charges (8 atoms, 9×9×9 k-mesh): 12 s on 4 vCPUs (AMD EPYC)."]}}